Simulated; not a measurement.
{"formula": "SrLaAlS4", "space_group": "P2_1/m", "property": "lattice thermal conductivity", "of": {"temperature_K": 300}, "method": {"name": "harmonic phonons by finite displacements in r²SCAN", "program": "Our DFT code for the forces and phonopy 4.13 for the interpolation, with our own scripts for the force constants and sums", "known_error": "In our tests of r²SCAN, 11 of 136 crystals with a measured structure had an imaginary mode, and in 7 crystals whose lowest mode was at 20i to 73i cm⁻¹, VASP's lay within 9 cm⁻¹ of it."}, "notes": ["The remaining notes are on the crystal's structure and ground state.", "The gap in r²SCAN is typically 20 to 30% too narrow, by our tests."], "caution": "Some of these results are doubtful; see the notes after them.", "values": {"conductivity_W_per_m_K": null}, "structure": {"cell": {"a": 6.668, "b": 6.667, "c": 8.18, "beta": 107.58}, "sites": [["Sr", "2e", 0.2366, 0.25, 0.434], ["La", "2e", 0.2776, 0.25, 0.9466], ["Al", "2e", 0.7327, 0.25, 0.8066], ["S", "2e", 0.9214, 0.25, 0.0832], ["S", "2e", 0.9314, 0.25, 0.6327], ["S", "4f", 0.4969, 0.0035, 0.246]], "relaxed_in": "r²SCAN", "starting_structure": "a calculated one from the Alexandria database"}, "ground_state": {"method": "r²SCAN", "program": "our DFT code", "energy_above_hull_meV_per_atom": 28, "magnetic_order": "none"}, "notes_on_the_results": {"notes": ["No conductivity was calculated, since the Boltzmann equation needs every phonon to be real.", "There are imaginary modes at 4 of the 8 wavevectors that were calculated. The lowest calculated mode is 58i cm⁻¹ at Γ. It has 79% of its kinetic energy on S and 16% on La, and moves the atoms mostly along b. S moves furthest. So the crystal would distort at 0 K, unless zero-point motion prevents it. Heat can make such a structure stable, which harmonic phonons can't show."]}, "run_times": {"this_property": ["Our DFT code, r²SCAN single point (14 atoms, 96 k-points): 23 s on 4 vCPUs (AMD EPYC).", "Our DFT code, r²SCAN single point, 109 runs: from 10 s (14 atoms, 96 k-points) to 46 s (28 atoms, 48 k-points) on 16 vCPUs, summing to 47 min.", "Our DFT code, r²SCAN DFPT permittivity and Born charges with their ground state (14 atoms, 48 k-points, further k-points of its own for the field's response): 26 s on 16 vCPUs (AMD EPYC).", "phonopy, phonon spectrum and thermal properties from given force constants (14 atoms): 4 s on 4 vCPUs (AMD EPYC).", "phonopy, phonon density of states from given force constants (14 atoms): 2 s on 4 vCPUs (AMD EPYC).", "Together these used 13 vCPU-hours."]}}